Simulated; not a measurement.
{"formula": "TiW(PO4)3", "space_group": "R3c", "property": "relaxed structure and formation energy", "method": {"name": "r²SCAN+U (U = 1.4 eV on Ti and 3 eV on W)", "program": "dft", "known_error": "On oxides and halides with a U in our tests, it missed measured formation enthalpies by 0.03 eV per atom and volumes by 1% on average. Its competing phases and elements may have used any of our builds. Put on one zero, their energies agreed within 0.13 meV per atom in nine of ten, but about one magnetic run in fifty ended in another state."}, "notes": ["A learned potential took the relaxation's first steps, and DFT finished it. No distortion of lower symmetry was looked for, except any that an order of spins or orbitals brings, so the crystal may be unstable against one.", "The values with spin–orbit coupling rest on a further run, with no atom moved and the spins started along c. All the others leave it out.", "The hull is built from a list of measured and predicted phases of these elements, in the same method. Most of those were relaxed by a learned potential and then loosely by DFT, which in a few left the potential's cell as it was.", "The energies of the metals with a U, and of O₂, F₂ and Cl₂, each have a shift that is fitted to measured formation enthalpies.", "A label such as O1 counts that element's sites, in the structure's order.", "The formation energy is relative to Ti's fitted energy, W's fitted energy, black P (measured enthalpies usually start from red P or else from white P, which lies higher) and O₂'s fitted energy.", "Our list of phases has no other structure of this formula, so none was compared.", "The relaxed crystal is itself among the listed phases, one from the Materials Project.", "The formation energy isn't corrected for spin–orbit coupling.", "The gap in r²SCAN+U may be too narrow, but a U on Mo or W can also open a gap in a crystal that is really a metal.", "The magnetic orders were compared without spin–orbit coupling, which is strong on W, and can change which is lowest.", "r²SCAN+U can choose the wrong magnetic order, or give one to a crystal that really has none.", "A U can give moments to a compound with one d electron that really has none, as it does the metal SrVO₃, and VO₂, whose ions really pair."], "caution": "Some of these results are doubtful; see the notes after them.", "values": {"formation_energy_eV_per_atom": -2.577, "energy_above_hull_meV_per_atom": 7, "band_gap_eV": 1.7, "gap_is_direct": true, "least_direct_gap_eV": 1.7, "density_g_per_cm3": 3.71, "volume_Å3_per_atom": 13.61, "magnetic_order": "antiferromagnetic", "kind_of_order_is_decided_in_this_method": true, "net_moment_μB_per_formula_unit": 0.0, "band_gap_with_spin_orbit_eV": 1.55, "dimensions_of_bonding": 3, "is_polar": true, "nearest_neighbours_Å": {"P–O": 1.51, "Ti–O": 1.92, "W–O": 1.94}, "neighbours": {"Ti": "6 O (3 at 1.92 and 3 at 1.95 Å) [TiO₆ octahedron]", "W": "6 O (3 at 1.94 and 3 at 1.96 Å) [WO₆ octahedron]", "P": "4 O (2 at 1.51 and 2 at 1.54 Å)", "O1 and O4": "1 P at 1.51 Å and 1 Ti at 1.92 to 1.95 Å (P–O–Ti 151 to 159°)", "O2 and O3": "1 P at 1.54 Å and 1 W at 1.94 to 1.96 Å (P–O–W 149 to 153°)"}, "lowest_mixture_of_other_formulas": [{"formula": "TiP2O7", "space_group": "P2_1/c", "share_of_atoms": 0.588, "formation_energy_eV_per_atom": -2.761, "structure_is_by_analogy": true}, {"formula": "WO(PO4)", "space_group": "P2_12_12_1", "share_of_atoms": 0.412, "formation_energy_eV_per_atom": -2.329, "structure_is_from": "the Materials Project"}], "energy_above_that_mixture_meV_per_atom": 7}, "structure": {"cell": {"a": 8.646, "c": 21.452}, "sites": [["Ti", "6a", 0, 0, 0.0001], ["W", "6a", 0, 0, 0.2197], ["P", "18b", 0.0035, 0.2866, 0.1098], ["O", "18b", 0.0223, 0.1931, 0.0533], ["O", "18b", 0.0278, 0.1967, 0.7716], ["O", "18b", 0.1568, 0.4665, 0.8363], ["O", "18b", 0.1662, 0.4708, 0.1163]], "relaxed_in": "r²SCAN+U (U = 1.4 eV on Ti and 3 eV on W)", "before_relaxation": {"source": "a calculated one from the Materials Project", "space_group": "R3c", "cell": {"a": 8.726, "c": 21.835}, "sites": [["Ti", "6a", 0, 0, 0], ["W", "6a", 0, 0, 0.2189], ["P", "18b", 0.0024, 0.2854, 0.1095], ["O", "18b", 0.0213, 0.1923, 0.0533], ["O", "18b", 0.0298, 0.1978, 0.7716], ["O", "18b", 0.1583, 0.4651, 0.8354], ["O", "18b", 0.1646, 0.4698, 0.1173]]}}, "notes_on_the_results": {"notes": ["The lowest orders that were compared lie within 1 meV per magnetic atom of each other, so in this method the crystal would order only below about 10 K, if at all, unless other pairs of spins couple more strongly.", "Through its 6 O, Ti shares corners with 6 P. Through its 6 O, W shares corners with 6 P. Through its 4 O, P shares corners with 2 Ti and 2 W.", "Occupations of the d shells' natural orbitals, out of 1 for each spin, with U = 1.4 eV on Ti and 3 eV on W: Ti, 0.26 × 2, 0.17 × 2, 0.16 in both spins; W, majority 0.97, 0.35 × 2, 0.28 × 2 and minority 0.33 × 2, 0.25 × 2, 0.19.", "The electrons with a U may settle in several states, and this is the lowest that a search found in this cell.", "The band gap is direct, at a point near k = (0.13, 0, 0.13). The valence bands are as high at Γ, to within 0.01 eV. Here k is in the reciprocal axes of the conventional cell."]}, "run_times": {"relaxation_and_ground_state": ["The learned potential PET-MAD, first guess at the structure, which DFT may not use (34 atoms): 12 s on 4 vCPUs (Intel Xeon).", "r²SCAN+U single point, 6 runs (34 atoms): from 18 s (3×3×3 k-mesh, light settings) to 49 s (3×3×3 k-mesh, spin-polarised, light settings) on 4 vCPUs (AMD EPYC), summing to 3.3 min.", "r²SCAN+U single point, 7 runs (spin-polarised): from 13 s (34 atoms, 3×3×3 k-mesh, light settings) to 81 s (68 atoms, 16 k-points, light settings) on 16 vCPUs, summing to 4.3 min.", "r²SCAN+U search for the lowest filling of the orbitals, 2 runs (34 atoms, 9 k-points, spin-polarised, light settings): 28 s to 7.3 min each on 4 vCPUs (AMD EPYC).", "r²SCAN+U relaxation (34 atoms, 3×3×3 k-mesh, spin-polarised, 7 steps): 37 s on 16 vCPUs (AMD EPYC).", "r²SCAN+U single point with band energies, 3 runs (34 atoms, spin-polarised): from 20 s (16 k-points, bands at 11 k-points) to 66 s (108 k-points, bands at 44 k-points) on 16 vCPUs (AMD EPYC), summing to 2.3 min.", "r²SCAN+U+SOC single point with band energies, 2 runs (34 atoms, 16 k-points): 3.1 min (bands at 11 k-points) and 42 min (with a search for the band edges over many further k-points) on 16 vCPUs (AMD EPYC).", "Together these used 15 vCPU-hours."]}}